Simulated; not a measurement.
{"formula": "Hf5Co2Pt", "space_group": "I4/mcm", "property": "plasma frequency and Fermi velocity", "method": {"name": "r²SCAN", "program": "The DFT code and BoltzTraP2 26.3.1", "known_error": "In our tests on 28 metals, its plasma frequencies missed the measured ones by 13% in the median and were mostly too high, most of all in the magnets Fe and FeSn, at 1.7 and 2.6 times the measured."}, "notes": ["BoltzTraP2 interpolated the bands from 3520 irreducible k-points. The sums over the Fermi surface are at 300 K, without spin–orbit coupling. The plasma frequency is Drude's, unscreened. All electrons are taken to have one mean free path λ, which isn't calculated. Correlations that make electrons heavier are left out.", "The remaining notes are on the crystal's structure and ground state.", "r²SCAN puts the magnetic metals Cr, Fe and Co too low in energy beside many of their compounds, so one that has been made can seem unstable, most of all where that element is among its competing phases."], "structure": {"cell": {"a": 6.587, "c": 13.269}, "sites": [["Hf", "4c", 0, 0, 0], ["Hf", "16l", 0.1667, 0.6667, 0.1442], ["Co", "8h", 0.367, 0.867, 0], ["Pt", "4a", 0, 0, 0.25]], "relaxed_in": "r²SCAN", "starting_structure": "a calculated one from the Alexandria database"}, "values": {"plasma_frequency_eV": 2.11, "rms_fermi_velocity_1e5_m_per_s": 1.69, "resistivity_times_mean_free_path_1e-16_ohm_m2": 20.0, "lowest_plasma_frequency_eV": 1.87, "highest_plasma_frequency_eV": 2.23, "resistivity_times_mean_free_path_along_best_axis_1e-16_ohm_m2": 18.3, "resistivity_times_mean_free_path_along_worst_axis_1e-16_ohm_m2": 24.9}, "ground_state": {"method": "r²SCAN", "program": "dft", "energy_above_hull_meV_per_atom": 91, "magnetic_order": "none"}, "notes_on_the_results": {"notes": ["The plasma frequency is 2.23 eV in the ab plane and 1.87 along c, with a root mean square of 2.11. On their own k-mesh, these sums have 1.08 states per eV and atom at the Fermi level.", "The resistivity times λ is 18.3 × 10⁻¹⁶ Ω m² in the ab plane and 24.9 along c, with a harmonic mean of 20.0."]}, "run_times": {"this_property": ["r²SCAN single point with band energies, 16 runs (16 atoms, 147 k-points): from 16 s (bands at 30 k-points) to 4.1 min (bands at 452 k-points) on 16 vCPUs, summing to 32 min.", "BoltzTraP2, band interpolation and Boltzmann transport, 5 runs (16 atoms): from 3 s (11 bands, 30 irreducible k-points) to 21 s (12 bands, 1,221 irreducible k-points) on 4 vCPUs (AMD EPYC), summing to 39 s.", "BoltzTraP2, band interpolation and Boltzmann transport (16 atoms, 12 bands, 3,520 irreducible k-points): 55 s on 32 vCPUs (Intel Xeon).", "Together these used 9.1 vCPU-hours."]}}